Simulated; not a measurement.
{"formula": "Er2Si2O7", "space_group": "C2/m", "property": "Seebeck coefficient against doping and temperature", "of": {"carriers": "electrons"}, "method": {"name": "Boltzmann equation at a constant relaxation time, on r²SCAN's bands with spin–orbit coupling", "program": "VASP 6.6.1 and BoltzTraP2 26.3.1", "known_error": "In our only tests with gaps over 1 eV in r²SCAN, on three oxides and TiCoSb, whose gaps reach 2.2 eV, it fell short of all 14 measured coefficients, typically by a third."}, "notes": ["The bands are VASP's, with its own PAW files, since our DFT code can't give spin–orbit coupling with the PAW files that we made to hold 4f in the core. So their gap without the coupling can differ from the ground state's.", "BoltzTraP2 interpolated the bands from 185 k-points that symmetry leaves distinct, and misses further points near the edges by about 1 meV.", "Each mass is that of one parabolic band with as many electrons and the same conductivity or Seebeck coefficient.", "The values without an axis are for grains of all orientations side by side. In so low a symmetry the axes are the conductivity's principal ones, which are found anew at each doping and temperature.", "While one sign of carrier conducts, the coefficient depends on how the relaxation time changes with energy, and not on its length. The second set of values has scattering in proportion to the density of states, which in doped crystals missed measurements by more, nearly always falling short, and sometimes had the wrong sign.", "The highest power factor is sought among the dopings of 10¹⁷ to 10²¹ per cm³ that give the coefficient the carriers' own sign, and leave the Fermi level within 0.5 eV of the gap.", "Doping only moves the Fermi level in the static crystal's bands, which is crude at 10²¹ per cm³. Phonon drag and polarons are left out, and whether the crystal can be so doped or so heated isn't calculated.", "The remaining notes are on the crystal's structure and ground state.", "Er is calculated as trivalent, with its 4f electrons held in the core, so their moment and levels are left out. Its PAW file is pslibrary's, regenerated with an added f projector that was set by agreement with VASP.", "The gap in r²SCAN is usually too narrow, but the 4f levels that are left out, above all Pr's and Tb's, can really lie inside a wide gap, and make the real one narrower still."], "caution": "Some of these results are doubtful; see the notes after them.", "structure": {"cell": {"a": 6.809, "b": 8.89, "c": 4.724, "beta": 101.92}, "sites": [["Er", "4g", 0, 0.3069, 0], ["Si", "4i", 0.2195, 0, 0.4122], ["O", "2c", 0, 0, 0.5], ["O", "4i", 0.3826, 0, 0.7155], ["O", "8j", 0.2366, 0.1505, 0.2209]], "relaxed_in": "r²SCAN", "starting_structure": "a calculated one from the Materials Project"}, "values": {"net_doping_per_cm3": [1e+18, 1e+19, 1e+20, 1e+21], "seebeck_coefficient_microvolt_per_K": {"300 K": [-405, -215, -69, null], "600 K": [-496, -300, -126, null], "900 K": [-550, -353, -169, null]}, "seebeck_coefficient_with_scattering_by_density_of_states_microvolt_per_K": {"300 K": [-356, -171, -44, null], "600 K": [-446, -252, -87, null], "900 K": [-497, -301, -121, null]}, "seebeck_coefficient_by_axis_microvolt_per_K": {"best conducting": {"300 K": [-405, -215, -70, null], "600 K": [-496, -301, -127, null], "900 K": [-551, -355, -172, null]}, "second": {"300 K": [-406, -215, -70, null], "600 K": [-497, -301, -127, null], "900 K": [-551, -354, -170, null]}, "third": {"300 K": [-405, -214, -69, null], "600 K": [-495, -299, -124, null], "900 K": [-547, -350, -165, null]}}, "conductivity_over_relaxation_time_1e18_per_ohm_m_s": {"300 K": [0.055, 0.54, 5.2, null], "600 K": [0.053, 0.53, 5.1, null], "900 K": [0.051, 0.51, 4.9, null]}, "conductivity_over_relaxation_time_by_axis_1e18_per_ohm_m_s": {"best conducting": {"300 K": [0.058, 0.58, 5.5, null], "600 K": [0.056, 0.56, 5.4, null], "900 K": [0.054, 0.54, 5.2, null]}, "second": {"300 K": [0.054, 0.54, 5.2, null], "600 K": [0.053, 0.53, 5.1, null], "900 K": [0.051, 0.51, 4.9, null]}, "third": {"300 K": [0.052, 0.51, 4.8, null], "600 K": [0.049, 0.49, 4.7, null], "900 K": [0.047, 0.47, 4.5, null]}}, "fermi_level_above_the_conduction_band_bottom_eV": {"300 K": [-0.06, 0.01, 0.15, null], "600 K": [-0.17, -0.04, 0.13, null], "900 K": [-0.3, -0.12, 0.1, null]}, "conductivity_mass_in_electron_masses": {"300 K": [0.52, 0.52, 0.54, null], "600 K": [0.53, 0.54, 0.56, null], "900 K": [0.56, 0.56, 0.58, null]}, "seebeck_mass_in_electron_masses": {"300 K": [0.5, 0.51, 0.51, null], "600 K": [0.51, 0.51, 0.52, null], "900 K": [0.52, 0.52, 0.52, null]}, "highest_power_factor_over_relaxation_time_1e10_W_per_m_K2_s": {"300 K": 2.9, "600 K": 8.0, "900 K": 14}, "doping_at_that_power_factor_per_cm3": {"300 K": 3e+19, "600 K": 9e+19, "900 K": 2e+20}, "seebeck_coefficient_at_that_power_factor_microvolt_per_K": {"300 K": -129, "600 K": -136, "900 K": -138}, "gap_of_these_bands_eV": 5.45}, "ground_state": {"method": "r²SCAN", "program": "our DFT code", "energy_above_hull_meV_per_atom": 0, "magnetic_order_without_4f_moments": "none"}, "notes_on_the_results": {"notes": ["The bands have a gap of 5.45 eV, against a gap of 5.45 eV without spin–orbit coupling. The 4f electrons of Er are held in the core. That leaves out their moments, which would scatter the carriers, and their levels, which may lie in the gap and trap them.", "Within 0.3 eV of their bottom, the conduction bands have minima at Γ (one valley).", "A null Seebeck coefficient at one doping is where the Fermi level would lie over 0.5 eV beyond the gap, which wasn't calculated."]}, "run_times": {"this_property": ["VASP, r²SCAN single point, 2 runs (11 atoms): 35 s (36 k-points, light settings) and 1.9 min (160 k-points) on 4 vCPUs (AMD EPYC).", "VASP, r²SCAN single point with band energies (11 atoms, 75 k-points, bands at 119 k-points): 3.8 min on 4 vCPUs (AMD EPYC).", "VASP, r²SCAN+SOC single point with band energies, 3 runs (11 atoms, 75 k-points): from 7.8 min (bands at 40 k-points) to 15 min (bands at 89 k-points) on 16 vCPUs, summing to 33 min.", "BoltzTraP2, band interpolation and Boltzmann transport (11 atoms, 18 bands, 185 irreducible k-points): 6 s on 4 vCPUs (AMD EPYC).", "BoltzTraP2, band interpolation and search for valleys (11 atoms, 18 bands, 185 irreducible k-points): 3 s on 4 vCPUs (AMD EPYC).", "Together these used 9.1 vCPU-hours."]}}